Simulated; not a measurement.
{"formula": "ScTi5Ru6", "space_group": "Immm", "property": "plasma frequency and Fermi velocity", "method": {"name": "r²SCAN", "program": "The DFT code and BoltzTraP2 26.3.1", "known_error": "In our tests on 28 metals, its plasma frequencies missed the measured ones by 13% in the median and were mostly too high, most of all in the magnets Fe and FeSn, at 1.7 and 2.6 times the measured."}, "notes": ["The sums over the Fermi surface are at 300 K, without spin–orbit coupling. The plasma frequency is Drude's, unscreened. All electrons are taken to have one mean free path λ, which isn't calculated. Correlations that make electrons heavier are left out."], "caution": "Some of these results are doubtful; see the notes after them.", "values": {"plasma_frequency_eV": 4.5, "rms_fermi_velocity_1e5_m_per_s": 6.95, "resistivity_times_mean_free_path_1e-16_ohm_m2": 17.7, "lowest_plasma_frequency_eV": 4.39, "highest_plasma_frequency_eV": 4.62, "resistivity_times_mean_free_path_along_best_axis_1e-16_ohm_m2": 16.7, "resistivity_times_mean_free_path_along_worst_axis_1e-16_ohm_m2": 18.5}, "structure": {"cell": {"a": 4.365, "b": 6.176, "c": 13.092}, "sites": [["Sc", "2a", 0, 0, 0], ["Ti", "2d", 0.5, 0, 0.5], ["Ti", "4i", 0, 0, 0.3338], ["Ti", "4j", 0.5, 0, 0.1679], ["Ru", "4h", 0, 0.243, 0.5], ["Ru", "8l", 0, 0.2534, 0.1694]], "relaxed_in": "r²SCAN", "starting_structure": "a calculated one from the Alexandria database"}, "ground_state": {"method": "r²SCAN", "program": "dft", "energy_above_hull_meV_per_atom": 4, "magnetic_order": "none"}, "notes_on_the_results": {"notes": ["The plasma frequency is 4.62 eV along b, 4.50 along a and 4.39 along c, with a root mean square of 4.50. On their own k-mesh, these sums have 0.24 states per eV and atom at the Fermi level.", "The resistivity times λ is 16.7 × 10⁻¹⁶ Ω m² along b, 17.8 along a and 18.5 along c, with a harmonic mean of 17.7.", "A check of the slopes at some points suggests that the interpolation makes the plasma frequency about 4% too low."]}, "run_times": {"this_property": ["r²SCAN single point with band energies, 24 runs (12 atoms, 243 k-points): from 10 s (bands at 77 k-points) to 51 s (bands at 1,077 k-points) on 16 vCPUs, summing to 12 min.", "BoltzTraP2, band interpolation and Boltzmann transport, 4 runs (12 atoms, 7 bands): from 6 s (77 irreducible k-points) to 12 s (1,331 irreducible k-points) on 4 vCPUs (AMD EPYC), summing to 34 s.", "BoltzTraP2, band interpolation and Boltzmann transport, 2 runs (12 atoms, 7 bands): 1.7 min (4,063 irreducible k-points) and 7.0 min (10,774 irreducible k-points) on 32 vCPUs (AMD EPYC).", "Together these used 7.8 vCPU-hours."]}}